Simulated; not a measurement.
{"formula": "Y4Ga5Ge2", "space_group": "P2/m", "property": "electric field gradients and quadrupole couplings", "method": {"name": "r²SCAN", "program": "dft", "known_error": "In our tests on 74 crystals, 83 quadrupole couplings of various elements lay typically 10% from the measured ones, and within 25% four times in five, though small ones can be far off."}, "notes": ["The gradients are for atoms at rest. Vzz is the tensor's principal value of largest size. A coupling is the size of eQVzz/h, for the isotope's tabulated quadrupole moment Q (Stone, IAEA, INDC(NDS)-0833, 2021). A site's number counts its element's sites in the structure's order."], "caution": "Some of these results are doubtful; see the notes after them.", "structure": {"cell": {"a": 6.951, "b": 4.267, "c": 7.964, "beta": 90.55}, "sites": [["Y", "2m", 0.2539, 0, 0.6106], ["Y", "2m", 0.2765, 0, 0.1336], ["Ga", "1b", 0, 0.5, 0], ["Ga", "2n", 0.0492, 0.5, 0.3404], ["Ga", "2n", 0.3699, 0.5, 0.882], ["Ge", "2n", 0.4134, 0.5, 0.3665]], "relaxed_in": "r²SCAN", "starting_structure": "a calculated one from the Alexandria database"}, "values": {"sites": {"Y1": {"Vzz_1e21_V_per_m2": -1.69, "asymmetry": 0.9}, "Y2": {"Vzz_1e21_V_per_m2": -1.65, "asymmetry": 0.07}, "Ga1": {"Vzz_1e21_V_per_m2": 8.74, "asymmetry": 0.15, "Vzz_axis": "at 41° to its shortest bond (to Ga)", "isotope": "69Ga", "quadrupole_coupling_size_MHz": 36.1, "highest_NQR_line_MHz": 18.1}, "Ga2": {"Vzz_1e21_V_per_m2": -5.79, "asymmetry": 0.98, "isotope": "69Ga", "quadrupole_coupling_size_MHz": 23.9, "highest_NQR_line_MHz": 13.7}, "Ga3": {"Vzz_1e21_V_per_m2": -5.27, "asymmetry": 0.68, "Vzz_axis": "along b", "isotope": "69Ga", "quadrupole_coupling_size_MHz": 21.8, "highest_NQR_line_MHz": 11.7}, "Ge": {"Vzz_1e21_V_per_m2": -7.25, "asymmetry": 0.54, "isotope": "73Ge", "quadrupole_coupling_size_MHz": 34.4, "highest_NQR_line_MHz": 5.59}}}, "ground_state": {"method": "r²SCAN", "program": "dft", "energy_above_hull_meV_per_atom": 91, "magnetic_order": "none"}, "notes_on_the_results": {"notes": ["By Löwdin's projections, Ga1's p orbital along the axis of Vzz holds 0.59 electrons, and the two across it 0.81 each on average; Ga2's p orbital along the axis of Vzz holds 0.91 electrons, and the two across it 0.69 each on average; Ga3's p orbital along the axis of Vzz holds 0.93 electrons, and the two across it 0.71 each on average. These counts move charge from anions to cations, so they compare only between sites with like neighbours, and to about 0.03 electron. In our tests such counts followed large changes of a gradient, but not always those of about 10%.", "At Y1, Y2 and Ge, a coarser mesh of k-points may change the gradient by up to a quarter, or by 0.04 × 10²¹ V/m² where it is small.", "Where the asymmetry is near 1, Vzz's sign and axis say little."]}, "run_times": {"this_property": ["r²SCAN single point with electric field gradients, 2 runs (11 atoms): 12 s (378 k-points) and 23 s (792 k-points) on 16 vCPUs (AMD EPYC).", "r²SCAN single point (11 atoms, 378 k-points): 15 s on 16 vCPUs (AMD EPYC).", "Together these used 13 vCPU-minutes."]}}